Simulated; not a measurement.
{"title": "A matched pair for the selective deposition of Ru: Ru(acac)₂(CO)₂, with BuSH as the inhibitor, on Ru(0001) and on SiOCH", "precursor": "Ru(acac)₂(CO)₂ [bis(acetylacetonato)dicarbonylruthenium]", "inhibitor": "BuSH [butanethiol]", "co-reactant": "H₂ [hydrogen]", "series": ["Selective deposition: each precursor, after BuSH [butanethiol], on two surfaces. The first is bare Ru(0001), and the second is methylated amorphous SiO₂ (a model of SiOCH), with 2.8 Si–CH₃ and 1.4 OH per nm²", "Selective deposition: Ru(acac)₂(CO)₂ [bis(acetylacetonato)dicarbonylruthenium], after each inhibitor, on two surfaces. The first is bare Ru(0001), and the second is methylated amorphous SiO₂ (a model of SiOCH), with 2.8 Si–CH₃ and 1.4 OH per nm²"], "method": "Plane-wave PAW DFT, on periodic slabs. Learned potentials quenched any glass and proposed the poses and paths, and r²SCAN+rVV10 refined the lowest, so it gives the structures, bond lengths and charges. The other functionals' energies are single points on those structures, with hybrids only where the slab has a gap. A lower pose or path may exist, and only a few sorts of first reaction were searched. On a layer those were up to three sorts at what is left of the surface, and one attack on the inhibitor.", "known_errors": "Such calculations failed our test of whether they predict a measured selectivity. A kinetic rule, which we fixed beforehand, turned their energies into a call of growth on one surface, on the other, or with no selectivity. It was right for 22 of 50 published cases (44%), where always saying “no selectivity” is right for 25. Of the 25 selective cases it got 6 and had 3 backwards, and it called 9 of the other 25 selective. Where all the functionals agreed it was right for 19 of 38. On 24 further cases it got 11, as does that same guess. This tests the slabs, the energies and that rule together, and says nothing of any one energy's accuracy. The simpler comparisons of rates that are given here weren't tested themselves, and neither they nor the methods' agreement should be read as a forecast of whether or where a film grows. Each surface is one small, ideal patch, which is taken to stay as it is. A rate is that of the most reactive site that was found, however scarce, so a face with few such sites can seem as reactive as one with many. Steps, grain boundaries, dirt, later reactions, the precursor's decomposition in the gas and the growth of nuclei are left out, so a ratio of first steps' rates isn't a film's selectivity. This method's transition states missed our check against measurements: r²SCAN+rVV10 put 18 of 19, mostly of small molecules on silicon and metals, lower against the gas than experiments do, and was off by 0.38 eV on average (76% of their mean size, or 3.7 decades in a rate at 250 °C), and rev-vdW-DF2 by 0.30 eV (59%). A second check judged r²SCAN+rVV10's mean errors by pass marks that we fixed beforehand. Its measurements are mostly of small molecules, and its desorptions mostly of weakly bound ones, near 200 K. The 55 free-energy barriers to desorption from metals were 22% off, mostly too high, which passes, but is no better than guessing one value for all (rev-vdW-DF2 was 30% off, mostly too low, and misses). Without Au and Ag r²SCAN+rVV10's error is 32%, which would miss. The 31 on bare oxides and graphite were 18% off, which passes (rev-vdW-DF2 was 29% off, and misses). The 20 prefactors of desorption were 1.5 decades off, mostly too high, which only just passes, but is no better than guessing one value for all. The 16 free-energy barriers to a first reaction on metals were 26% off, mostly too low, which misses (rev-vdW-DF2 was 26% off, mostly too low, and misses). The 14 free-energy barriers to a layer's decomposition on metals were 51% off, mostly too high, which misses, and is no better than guessing one value for all (rev-vdW-DF2 was 50% off, and misses). The worst was four times too high, in a perfect layer that left its fragments no free site, and 3 more layers gave no value. The 10 chances that a precursor reacts at a collision were 4.2 decades off, too high in 8, which misses, and is no better than guessing one value for all (rev-vdW-DF2 was 4.0 decades off, too high in 8, and misses). About half of those references are our estimates from the dose that saturates a face, whereas the calculation is for its best site. The 12 chances that H₂ or CH₄ reacts at a collision with a metal were 1.6 decades off, too high in 12, which passes (rev-vdW-DF2 was 1.0 decades off, too high in 10, and passes). The 43 full layers' densities were 27% off, which misses. On metals the outcome was right for 42 of 43 molecules that react on heating, and 18 of 27 that leave whole, which misses. Another 5 of its slowest cases hadn't ended. No rate was checked for a precursor of Mo, Ru or Hf, on a native oxide, or for any precursor on a layer. The SiOCH slab may not be in its lowest form. ", "definitions": "Energies are electronic ones, in eV, with no zero-point term. A binding energy, a top and a reaction energy count from the surface and the molecule apart, and are negative where they lie lower. A reaction's top is its highest saddle, or what stands in for one, and its products may lie higher still. Its barrier is that top above the whole molecule's bound state, as it's given. No barrier was searched between that state and the gas or a path's start, so the desorption barrier is taken as the binding's size. A reaction's values are those of the site where its path was followed, and its product may lie lower at another. A table of the fastest reaction's rates takes each method's own fastest at each temperature. But on a layer each reaction's way in from the gas was followed too, and gives the top where it's the harder step. A layer's loss counts from the intact layer, with any co-reactant apart. It's that of one of the better-held molecules, so a weaker one may go sooner, and the last ones later. A method that has no value for it is given r²SCAN+rVV10's in the fates. Those and the uptakes are a freshly dosed layer's, before any co-reactant. A star marks what is bound to the surface, and ·H a molecule or ligand that has taken up a hydrogen.", "rates": {"about": "Rates are by transition-state theory, from each named method's energies on r²SCAN+rVV10's structures, with a value for each temperature. The spread is the range of the methods' logarithms. rev-vdW-DF2 and optB88-vdW are close kin, so their agreement shows little. Gases are ideal, with their translation, rigid rotation, symmetry number and spin. Calculated vibrations are r²SCAN+rVV10's harmonic ones, of the whole molecule and of the surface's light atoms that it engages. A small imaginary one counts as real, and any under 50 cm⁻¹ is raised to that. Estimated vibrations come from a rule of ours, which turns a gas's rigid motions into soft vibrations and is fitted to calculated ones, so their prefactors are only typical ones. On 919 calculated states, most of them outside that fit, it misses the free energy's thermal part by 12% on average (about 13-fold in a rate at 280 °C), and by far more with bulky ligands, so it's shifted to match a like calculated state where there is one. For a bulky precursor that is bonded or reacting on an insulator's layer, that shift instead comes from fits of ours to how tightly its structure is held, made on about 4,000 calculated states. With each face left out in turn, they miss those states' thermal part by 5% on average (about threefold in a rate at 250 °C). They're less sure in the most crowded states, and at a top that is no saddle. On a conductor's layer the same fits are used, and are less sure, since they were made on insulators. They're corrected there by half of their mean miss on the clean face, for that precursor or else for others. Every site is taken to cover 0.2 nm², to match the calculated one, to ignore its neighbours and to trap each molecule that strikes it while it's empty. Desorption follows from that by detailed balance. “At once” marks a constant over kT/h, about 10¹³ s⁻¹, where this theory fails and no spread is given. A reaction's rate is how fast an unreacted site is converted for good, if that were its only reaction. A product can fall back until its by-product leaves, or until a further step uses it up, which is assumed to take a second. Only the time that a site spends unreacted is counted, so a rate can exceed that step's. A layer's group that leaves as a molecule counts as lost only once it's in the gas. An H atom that splits off an arriving molecule on a metal is assumed not to return. The rate includes the wait for a molecule, so it can't exceed the collisions, and methods that all reach that limit may still differ on the barrier. Tunnelling, other conformers and a weakly bound molecule's free gliding are left out, so the spread isn't the whole error. These are single steps on an ideal face, and not rates of growth.", "celsius": [150, 250, 350], "pressures_Pa": {"precursor": 10, "inhibitor": 100, "co-reactant": 100}}, "surfaces": {"Ru(0001)": {"is": "bare Ru(0001)", "work_function_eV": {"r²SCAN+rVV10": 5.14}}, "SiOCH": {"is": "methylated amorphous SiO₂ (a model of SiOCH), with 2.8 Si–CH₃ and 1.4 OH per nm²", "note": "This is one patch of 1.5 nm² of one glass, whose sites differ from each other and from other patches'. It has strained small rings, and hollows about 5 Å deep. Its methyls are all on top, where a real low-k film also has them inside, and often pores.", "slab's_band_edges_from_the_vacuum_eV": {"r²SCAN+rVV10": {"highest_filled": -7.73, "lowest_empty": -1.43}, "HSE06-D3(BJ)": {"highest_filled": -8.57, "lowest_empty": -1.24}}}}, "precursor_on_the_clean_surfaces": {"Ru(0001)": {"doubts": ["Some of these results are doubtful; see the notes after them."], "whole_molecule": {"held_by": "5 bonds between its C and the face's Ru, 3 bonds between its Ru and the face's Ru and 4 bonds between its O and the face's Ru", "shortest_distances_Å": {"its C to the face's Ru": 2.04, "its Ru to the face's Ru": 2.56, "its O to the face's Ru": 2.09}, "its_most_stretched_bond": "Ru–O, by 116%", "bader_charge_of_the_bound_molecule_e": -1.45, "binding_energy_eV": {"r²SCAN+rVV10": -4.32, "rev-vdW-DF2": -3.51, "optB88-vdW": -3.38, "spread": "0.94 eV (22%)"}, "vibrations": "calculated", "desorption": {"log10_prefactor_per_second_at_250_C": 20.9, "log10_rate_constant_per_second": {"r²SCAN+rVV10": [-31.3, -21.3, -14.5], "rev-vdW-DF2": [-21.7, -13.5, -8.0], "optB88-vdW": [-20.1, -12.2, -6.9], "spread": [11.2, 9.1, 7.6]}}}, "fastest_reaction_by_r²SCAN+rVV10_at_250_C": {"equation": "Ru(acac)₂(CO)₂ → C₁₂H₁₃O₆Ru* + H*, by C–H scission", "doubts": ["Some of these results are doubtful; see the notes after them."], "sort": "scission of one of its C–H bonds", "lengths_at_its_top_Å": {"C–H, parting": 1.4}, "bader_charge_of_the_gas's_atoms_at_its_end_e": -1.39, "reaction_energy_eV": {"r²SCAN+rVV10": -4.4, "rev-vdW-DF2": -3.51, "optB88-vdW": -3.37, "spread": "1.03 eV (23%)"}, "vibrations": "calculated and estimated", "log10_prefactor_per_second_at_250_C": 12.0, "notes_on_the_results": {"doubts": ["By r²SCAN+rVV10 at 250 °C its H could return within a second, so its rate holds only if that H is carried off.", "Its reaction energy is that of a lower form of the product, to which no way was calculated."]}}, "other_reactions": [{"equation": "Ru(acac)₂(CO)₂ → Ru(acac)₂(CO)* + CO*", "doubts": ["Some of these results are doubtful; see the notes after them."], "r²SCAN+rVV10": {"reaction_energy_eV": -4.27}, "notes_on_the_results": {"doubts": ["At 250 °C its product mostly falls back.", "Its reaction energy is that of a lower form of the product, to which no way was calculated."]}}, {"equation": "Ru(acac)₂(CO)₂ → Ru(acac)(CO)₂* + acac*", "doubts": ["Some of these results are doubtful; see the notes after them."], "r²SCAN+rVV10": {"reaction_energy_eV": -4.32}, "notes_on_the_results": {"doubts": ["At 250 °C its product mostly falls back.", "One of its bonds parts where no saddle was located, so its saddle is that of another stage.", "On its path the molecule comes near its periodic image, so the values include that contact.", "Its reaction energy is that of a lower form of the product, to which no way was calculated."]}}], "notes_on_the_results": {"doubts": ["The bound molecule has a bond far longer than in the gas (Ru–O, by 116%), so it's only loosely called whole. Its binding, and the barriers that count from it, are those of a molecule that has already opened or partly come apart."]}}, "SiOCH": {"cell": "1.45 nm², 109 atoms before the gas, 1×1 k-points and 540 eV", "doubts": ["Some of these results are doubtful; see the notes after them."], "whole_molecule": {"held_by": "1 hydrogen bond between its O and the face's H", "shortest_distances_Å": {"its O to the face's H": 1.87}, "bader_charge_of_the_bound_molecule_e": 0.02, "binding_energy_eV": {"r²SCAN+rVV10": -1.08, "rev-vdW-DF2": -0.96, "optB88-vdW": -1.36, "HSE06-D3(BJ)": -1.18, "ωB97M-V": -1.18, "spread": "0.40 eV (37%)"}, "vibrations": "calculated", "desorption": {"log10_prefactor_per_second_at_250_C": 19.8, "log10_rate_constant_per_second": {"r²SCAN+rVV10": [8.1, 10.4, 11.9], "rev-vdW-DF2": [9.5, 11.5, 12.8], "optB88-vdW": [4.8, 7.7, 9.6], "HSE06-D3(BJ)": [6.9, 9.4, 11.0], "ωB97M-V": [7.0, 9.4, 11.1], "spread": [4.7, 3.8, 3.2]}}}, "fastest_reaction_by_r²SCAN+rVV10_at_250_C": {"equation": "O–H* + Ru(acac)₂(CO)₂ → O–Ru(acac)(CO)₂* + Hacac (one of its paths)", "sort": "exchange of its acac with the face's O–H", "lengths_at_its_top_Å": {"O–H, parting": 1.0, "H–O, forming": 1.51, "Ru–O, forming": 2.65}, "reaction_energy_with_the_by_product_in_the_gas_eV": {"r²SCAN+rVV10": 0.92, "rev-vdW-DF2": 0.84, "optB88-vdW": 0.69, "HSE06-D3(BJ)": 0.62, "ωB97M-V": 0.91, "spread": "0.30 eV (33%)"}, "the_same_with_the_product_settled_to_a_lower_form_which_the_rates_do_not_use_eV": {"r²SCAN+rVV10": 0.8, "rev-vdW-DF2": 0.74, "optB88-vdW": 0.52, "HSE06-D3(BJ)": 0.44, "ωB97M-V": 0.71, "spread": "0.36 eV (45%)"}, "desorption_barrier_of_the_by_product_eV": {"r²SCAN+rVV10": 1.42, "rev-vdW-DF2": 1.21, "optB88-vdW": 1.48, "HSE06-D3(BJ)": 1.22, "ωB97M-V": 1.48, "spread": "0.27 eV (19%)"}, "vibrations": "calculated", "log10_prefactor_per_second_at_250_C": 12.7}, "other_reactions": [{"equation": "O–H* + Ru(acac)₂(CO)₂ → O–Ru(acac)(CO)₂* + Hacac (one of its paths)", "doubts": ["Some of these results are doubtful; see the notes after them."], "r²SCAN+rVV10": {"reaction_energy_with_the_by_product_in_the_gas_eV": 1.14, "the_same_with_the_product_settled_to_a_lower_form_which_the_rates_do_not_use_eV": 0.84}, "notes_on_the_results": {"doubts": ["Its rate has the by-product leave before the product takes its settled form. If the two go together, the reaction may last more readily than its rate says, by up to 2.6 decades in r²SCAN+rVV10 at 250 °C."]}}, {"equation": "Ru(acac)₂(CO)₂ → Ru(acac)₂(CO)* + CO", "r²SCAN+rVV10": {"reaction_energy_with_the_by_product_in_the_gas_eV": 0.68}}], "notes_on_the_results": {"doubts": ["D3's coefficients for Ru switch near these structures, by a step of about 0.10 eV for each such atom, so HSE06-D3(BJ)'s values are less sure."]}}}, "inhibitor_on_the_clean_surfaces": {"Ru(0001)": {"cell": "1.01 nm², 64 atoms before the gas, 3×3 k-points and 510 eV", "whole_molecule": {"held_by": "2 bonds between its S and the face's Ru", "shortest_distances_Å": {"its S to the face's Ru": 2.3}, "bader_charge_of_the_bound_molecule_e": -0.01, "binding_energy_eV": {"r²SCAN+rVV10": -2.08, "rev-vdW-DF2": -1.77, "optB88-vdW": -1.71, "spread": "0.37 eV (18%)"}, "vibrations": "calculated", "desorption": {"log10_prefactor_per_second_at_250_C": 18.3, "log10_rate_constant_per_second": {"r²SCAN+rVV10": [-5.8, -1.2, 1.9], "rev-vdW-DF2": [-2.1, 1.8, 4.5], "optB88-vdW": [-1.4, 2.4, 4.9], "spread": [4.4, 3.6, 3.0]}}}, "fastest_reaction_by_r²SCAN+rVV10_at_250_C": {"equation": "BuSH → SBu* + H*, by S–H scission", "sort": "scission of its S–H bond", "lengths_at_its_top_Å": {"S–H, parting": 1.4}, "bader_charge_of_the_gas's_atoms_at_its_end_e": -0.54, "reaction_energy_eV": {"r²SCAN+rVV10": -3.55, "rev-vdW-DF2": -3.14, "optB88-vdW": -3.02, "spread": "0.53 eV (15%)"}, "vibrations": "calculated", "log10_prefactor_per_second_at_250_C": 12.3}, "other_reactions": [{"equation": "BuSH → C₄H₉S* + H*, by C–H scission", "doubts": ["Some of these results are doubtful; see the notes after them."], "r²SCAN+rVV10": {"reaction_energy_eV": -2.51}, "notes_on_the_results": {"doubts": ["Its reaction energy is that of a lower form of the product, to which no way was calculated."]}}]}, "SiOCH": {"cell": "1.45 nm², 109 atoms before the gas, 1×1 k-points and 540 eV", "whole_molecule": {"held_by": "1 hydrogen bond between its S and the face's H and 1 hydrogen bond between its H and the face's O", "shortest_distances_Å": {"its S to the face's H": 2.22, "its H to the face's O": 2.27}, "bader_charge_of_the_bound_molecule_e": 0.06, "binding_energy_eV": {"r²SCAN+rVV10": -0.76, "rev-vdW-DF2": -0.75, "optB88-vdW": -0.96, "HSE06-D3(BJ)": -0.87, "ωB97M-V": -0.77, "spread": "0.21 eV (28%)"}, "vibrations": "calculated", "desorption": {"log10_prefactor_per_second_at_250_C": 16.9, "log10_rate_constant_per_second": {"r²SCAN+rVV10": [9.3, 10.8, 11.7], "rev-vdW-DF2": [9.4, 10.8, 11.8], "optB88-vdW": [6.8, 8.8, 10.1], "HSE06-D3(BJ)": [7.9, 9.6, 10.8], "ωB97M-V": [9.1, 10.6, 11.6], "spread": [2.6, 2.0, 1.7]}}}, "fastest_reaction_by_r²SCAN+rVV10_at_250_C": {"equation": "OH* + BuSH → SBu* + H₂O", "sort": "condensation of its S–H with the face's O–H group", "lengths_at_its_top_Å": {"S–H, parting": 1.76, "Si–O, parting": 1.8, "H–O, forming": 1.11, "Si–S, forming": 2.4}, "reaction_energy_with_the_by_product_in_the_gas_eV": {"r²SCAN+rVV10": 0.29, "rev-vdW-DF2": 0.25, "optB88-vdW": 0.14, "HSE06-D3(BJ)": 0.13, "ωB97M-V": 0.24, "spread": "0.16 eV (55%)"}, "desorption_barrier_of_the_by_product_eV": {"r²SCAN+rVV10": 0.32, "rev-vdW-DF2": 0.26, "optB88-vdW": 0.31, "HSE06-D3(BJ)": 0.26, "ωB97M-V": 0.28, "spread": "0.06 eV (19%)"}, "vibrations": "calculated and estimated", "log10_prefactor_per_second_at_250_C": 11.5}, "other_reactions": [{"equation": "BuSH → SBu* + H*, by S–H scission, opening one of the face's Si–O bonds", "r²SCAN+rVV10": {"reaction_energy_eV": -0.4}, "notes_on_the_results": {"doubts": ["At 250 °C its product mostly falls back."]}}]}}, "inhibitor_layers": {"Ru(0001)": {"form": "a layer of C₄H₉S from BuSH, held by S–Ru bonds (BuSH → C₄H₉S* + ½ H₂)", "molecules_in_the_cell": 9, "molecules_per_nm2": 5.7, "height_Å": 7.7, "bonds_to_the_face": {"S–Ru": {"for_each_molecule": 2.8, "mean_Å": 2.37}}, "share_of_the_face_hidden_from_above": 0.99, "widest_opening_from_above_Å": 0.2, "widest_opening_with_one_missing_Å": 2.3, "energy_of_adding_the_first_eV": {"r²SCAN+rVV10": -2.93, "rev-vdW-DF2": -2.64, "optB88-vdW": -2.6, "spread": "0.33 eV (11%)"}, "loss_by_heat": {"equation": "C₄H₉S* → C₄H₉* + S*", "doubts": ["Some of these results are doubtful; see the notes after them."], "reaction_energy_eV": {"r²SCAN+rVV10": 0.16, "rev-vdW-DF2": 0.11, "optB88-vdW": 0.09, "spread": "0.07 eV (44%)"}, "vibrations": "calculated and estimated", "log10_rate_of_crossing_its_top_per_molecule_per_second": {"r²SCAN+rVV10": [4.7, 6.3, 7.4], "rev-vdW-DF2": [5.4, 6.8, 7.8], "optB88-vdW": [5.0, 6.5, 7.6], "spread": [0.7, 0.5, 0.4]}, "notes_on_the_results": {"doubts": ["By r²SCAN+rVV10 at 250 °C its product mostly falls back, so its rate of crossing is an upper limit on its decomposing by this path.", "In C₄H₉S* → C₄H₉* + S* nothing was followed to the gas. Its products were reached by no joined path, and may still lie far above their lowest places. So the molecule may decompose nearly as fast as it crosses that top.", "Its reaction energy is that of a lower form of the product, to which no way was calculated.", "The layer is crowded, in that its weakest molecule gains 1.0 eV less than a lone one in r²SCAN+rVV10. Any one molecule's loss can relieve that, so a fast loss may only thin the layer.", "Some states of C₄H₉S* → C₄H₈ + SH* were found at another of the layer's molecules than its first path, so the atoms that are listed for those may be a bystander's."]}}, "loss_by_H₂": {"equation": "C₄H₉S* + H₂ → BuSH + H*", "doubts": ["Some of these results are doubtful; see the notes after them."], "note": "In r²SCAN+rVV10 its top is crossed far faster than this, and the rate is set by the escape of what leaves.", "reaction_energy_with_the_by_product_adsorbed_eV": {"r²SCAN+rVV10": 0.46, "rev-vdW-DF2": 0.58, "optB88-vdW": 0.65, "spread": "0.19 eV (41%)"}, "reaction_energy_with_the_by_product_in_the_gas_eV": {"r²SCAN+rVV10": 1.57, "rev-vdW-DF2": 1.49, "optB88-vdW": 1.74, "spread": "0.25 eV (16%)"}, "vibrations": "calculated", "log10_rate_per_molecule_per_second": {"r²SCAN+rVV10": [-9.5, -5.2, -2.9], "rev-vdW-DF2": [-7.8, -4.5, -2.4], "optB88-vdW": [-10.8, -6.9, -4.3], "spread": [3.0, 2.4, 1.9]}, "notes_on_the_results": {"doubts": ["Another proposed path, which might be lower, came to nothing in DFT.", "A stretch of its way has no located saddle, and a higher one may lie there.", "Its saddle is very loose, or another motion's.", "This is of H₂'s binding. No bound state of the whole molecule was found.", "The layer is crowded, in that its weakest molecule gains 1.0 eV less than a lone one in r²SCAN+rVV10. Any one molecule's loss can relieve that, so a fast loss may only thin the layer."]}}}, "SiOCH": {"no_layer": "No layer was built, since by r²SCAN+rVV10 the whole molecule leaves within a second even at 100 °C, and no reaction that was found would leave a lasting product within an hour at 1 kPa and up to 400 °C."}}, "precursor_on_a_full_layer": {"Ru(0001)": {"note": "These take the layer as given, though r²SCAN+rVV10 doesn't show it to stay at 150 or 250 or 350 °C.", "not_searched": ["The clean face's reaction Ru(acac)₂(CO)₂ → C₁₂H₁₃O₆Ru* + H*, by C–H scission wasn't searched here."], "whole_molecule": {"held_by": "no bond or hydrogen bond, going by distances", "shortest_distances_Å": {"its C to an inhibitor's H": 2.74}, "height_of_its_Ru_above_the_undisturbed_layer's_highest_heavy_atom_Å": 3.4, "bader_charge_of_the_bound_molecule_e": -0.01, "binding_energy_eV": {"r²SCAN+rVV10": -0.62, "rev-vdW-DF2": -0.52, "optB88-vdW": -0.82, "spread": "0.30 eV (48%)"}, "vibrations": "estimated", "desorption": {"log10_rate_constant_per_second": {"r²SCAN+rVV10": [12.7, "at once", "at once"], "rev-vdW-DF2": ["at once", "at once", "at once"], "optB88-vdW": [10.3, 11.9, 13.0]}}}}}, "precursor_on_a_layer_with_one_molecule_missing": {"Ru(0001)": {"note": "These take the layer as given, though r²SCAN+rVV10 doesn't show it to stay at 150 or 250 or 350 °C.", "not_searched": ["The clean face's reaction Ru(acac)₂(CO)₂ → C₁₂H₁₃O₆Ru* + H*, by C–H scission wasn't searched here."], "whole_molecule": {"held_by": "no bond or hydrogen bond, going by distances", "shortest_distances_Å": {"its H to an inhibitor's H": 2.13}, "height_of_its_Ru_above_the_undisturbed_layer's_highest_heavy_atom_Å": 2.1, "bader_charge_of_the_bound_molecule_e": -0.02, "binding_energy_eV": {"r²SCAN+rVV10": -0.77, "rev-vdW-DF2": -0.67, "optB88-vdW": -1.06, "spread": "0.39 eV (51%)"}, "vibrations": "estimated", "desorption": {"log10_prefactor_per_second_at_250_C": 18.7, "log10_rate_constant_per_second": {"r²SCAN+rVV10": [10.9, 12.4, "at once"], "rev-vdW-DF2": [12.0, "at once", "at once"], "optB88-vdW": [7.4, 9.5, 11.0], "spread": [4.6, null, null]}}}, "fastest_reaction_by_r²SCAN+rVV10_at_250_C": {"doubts": ["Its way in between the inhibitors wasn't followed all the way from the gas, and may have a higher point.", "Some of these results are doubtful; see the notes after them."], "sort": "scission of its Ru–CO bond", "lengths_at_its_top_Å": {"Ru–C, parting": 2.92}, "vibrations": "estimated", "log10_prefactor_per_second_at_250_C": 6.1, "notes_on_the_results": {"doubts": ["A constrained structure stands in for its transition state, so its rate is rough. By r²SCAN+rVV10 at 250 °C its product mostly falls back, so its rate rests on the assumed further step, and would be higher if that is quicker, as when its parts move apart on the metal or one of them desorbs.", "Its top is a structure with its reacting bonds held near the proposed lengths, since DFT's own scan from there met no smooth crest (a tenth of such scans rose by over 0.2 eV and then fell).", "Its product has a C₅H₇O₂ with no bond to the face or the layer. Whether that would stay wasn't calculated.", "The search moved inhibitors by up to 2.4 Å across the face, and the energies include that. No barrier to those moves was calculated, so the layer may block more than this shows.", "Other bonds changed too, or an inhibitor was pushed up, and the energies include that."]}}}}, "comparison": {"about": "These are calculated steps on ideal slabs, and no forecast of whether or where a film grows, even where the methods agree. A rule that we built on such steps called 22 of 50 published cases of selective deposition rightly (44%), where always saying “no selectivity” gets 25. What follows comes from the same states as the rates above. The precursor's uptake is how often an empty site gains it for at least a second. Where the bound molecule stays that long, every collision is assumed to count, less any that a calculated saddle before that state turns back. Otherwise it's the collisions times the chance of its likeliest reaction that leaves its central atom there. It has a range where a product can fall back or carry that atom off, or where the whole molecule, if it ignored its neighbours, would fill most sites but leaves within a second, as the further step that uses that state up takes a second or no time. Where r²SCAN+rVV10 has a by-product leave within that second, its calculated exit is the further step, and gives no range. By our own criterion the inhibitor stays where a lone molecule takes the layer's form within 100 s at 100 Pa, and then can't return to the gas within a second. A form that loses an H to a metal, or an acidic one to a bare metallic nitride's N or a metal's adsorbed O (whose hop to the metal is assumed), stays instead unless it's over 0.2 eV uphill in free energy, with that H adsorbed or gone as H₂ at 0.1 Pa, and always where we lack the H's energy. The layer is then taken to be complete, unless heat removes one of its molecules, or takes one over the top of a scission on a metal (other than a β hydrogen's), within a second, which may only thin it, and the precursor then has no rate. Nor has it where a form that wouldn't last crosses such a top, or loses one of two fragments other than H, sooner than it returns to the gas. Otherwise, where no form stays the surface is taken to be clean, though a few molecules may still break there, and where only another form does, whose layer wasn't calculated, the precursor has no rate. A layer is full by our own cut-off on what a further molecule gains, and a missing molecule's site is as it was before the inhibitor came. Further bonds, cross-links and reactions of a molecule's leftover ligands are left out, and only a few sorts of loss were searched. A form that has given off a by-product is assumed not to return, though on a hydroxylated oxide it might, by taking a neighbouring OH's proton.", "the_inhibitor's_fate": {"Ru(0001)": {"r²SCAN+rVV10": ["thins or decomposes", "thins or decomposes", "thins or decomposes"], "rev-vdW-DF2": ["thins or decomposes", "thins or decomposes", "thins or decomposes"], "optB88-vdW": ["thins or decomposes", "thins or decomposes", "thins or decomposes"]}, "SiOCH": {"r²SCAN+rVV10": ["reacts too slowly to stay", "reacts too slowly to stay", "reacts too slowly to stay"], "rev-vdW-DF2": ["reacts too slowly to stay", "reacts too slowly to stay", "reacts too slowly to stay"], "optB88-vdW": ["reacts too slowly to stay", "reacts too slowly to stay", "reacts too slowly to stay"], "HSE06-D3(BJ)": ["reacts too slowly to stay", "reacts too slowly to stay", "reacts too slowly to stay"], "ωB97M-V": ["reacts too slowly to stay", "reacts too slowly to stay", "reacts too slowly to stay"]}}, "log10_of_the_precursor's_uptake_on_Ru(0001)_over_that_on_SiOCH": {"without the inhibitor": {"r²SCAN+rVV10": ["10.5 to 12.1", 10.6, 10.0], "rev-vdW-DF2": [12.4, 11.4, 10.7], "optB88-vdW": ["6.4 to 9.2", 7.9, 7.4], "spread": [6.0, 3.5, 3.3]}}, "at_250_C": {"the inhibitor": "By r²SCAN+rVV10, on Ru(0001) the inhibitor thins or decomposes, and on SiOCH it reacts too slowly to stay. On Ru(0001) heat breaks up a better-held molecule of the layer in very roughly 10^-6 s (C₄H₉S* → C₄H₉* + S*, +0.2 eV), though its fragments may rejoin. What that leaves can differ from the calculated gap.", "without the inhibitor": "By r²SCAN+rVV10, on Ru(0001) the precursor binds by 4.3 eV and stays, and is assumed to be taken up at every collision, which is an upper limit, as any barrier on its way in is left out. On Ru(0001) its bound state already has a bond far longer than in the gas, and so is partly reacted. On SiOCH the precursor is taken up by reacting (O–H* + Ru(acac)₂(CO)₂ → O–Ru(acac)(CO)₂* + Hacac (one of its paths)), at about 10^-7 s⁻¹. Its calculated uptake is at least tenfold faster on Ru(0001) by all 3 methods."}}, "run_times": {"about": "Measured hours of all the calculations that this pair draws on, most of which other records share. A card is a GPU.", "programs": ["dft", "dft", "PET-MAD-S 1.6.0", "dft-python", "simple-dftd3 1.7"], "r²SCAN+rVV10": {"core_hours": 3625.94}, "rev-vdW-DF2": {"core_hours": 323.44}, "optB88-vdW": {"core_hours": 418.93}, "HSE06-D3(BJ)": {"core_hours": 26.07, "card_hours": 0.04}, "ωB97M-V": {"core_hours": 126.62, "card_hours": 0.08}, "searches, and other runs": {"core_hours": 1253.08, "card_hours": 0.27}}}